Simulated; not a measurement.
{"formula": "La2RhAgZn4", "space_group": "Amm2", "property": "orbital make-up of the electronic states", "method": {"name": "r²SCAN, with Löwdin's projections of the states", "program": "our DFT code", "known_error": "In our tests on 61 crystals, our DFT code and VASP agreed within 0.05 eV on a centre and 1 point on a share nine times in ten, but another choice of orbitals often changes a share by 10 to 60% of itself, and typically moves a centre by 0.1 eV, or by 0.3 for an early metal's d and 0.7 for a metal's p."}, "notes": ["Our DFT code projects the states on free atoms' orbitals, made orthogonal by Löwdin's method, and our own script averages over energy, so counts and shares are approximate.", "A shell's centre is the mean energy of the middle 80% of its filled states, over all its element's atoms, and its marks are the means around their 10% and 90% points. Its count includes its share of the bonds, so a formally empty shell has one too.", "In our tests against measurement (in arXiv:1505.05245 and arXiv:2007.11150), r²SCAN put the d states of Zn and Cd 1.6 to 3.2 eV too high.", "Energies are from the Fermi level, and states are counted down to −12 eV, or −17 for La 5d and Zn 3d. A shell may have gaps between its marks, so its centre is a mean and needn't be a level. Weight in a distant band can pull a mark far out, and the centre too.", "Densities of states are of both spins, and are converged to about 5%, except beside narrow peaks and in dips. Those at the Fermi level are averaged over about 0.1 eV, so beside a steep edge they take in its tail.", "The d shell of La is wide enough to take in part of the neighbours' states, so its weight in the filled states and at the Fermi level can be too high.", "The f shell of La is empty in the free atom, so its count is mixed in from other states, and its weight in the filled states and at the Fermi level depends much on the projection."], "caution": "Some of these results are doubtful; see the notes after them.", "values": {"filled_shells": {"La 5d": {"electrons_per_atom": 2.7, "centre_eV": -2.32, "lower_mark_eV": -5.9, "upper_mark_eV": -0.3}, "La 4f": {"electrons_per_atom": 0.2, "centre_eV": -1.55, "lower_mark_eV": -5.0, "upper_mark_eV": -0.2}, "Rh 4d": {"electrons_per_atom": 8.6, "centre_eV": -2.23, "lower_mark_eV": -3.7, "upper_mark_eV": -1.1}, "Ag 4d": {"electrons_per_atom": 9.7, "centre_eV": -5.64, "lower_mark_eV": -6.7, "upper_mark_eV": -4.8}, "Zn 3d": {"electrons_per_atom": 10.0, "centre_eV": -7.29, "lower_mark_eV": -7.6, "upper_mark_eV": -6.9}}, "states_at_the_fermi_level_per_eV_per_atom": 0.5, "mean_states_per_eV_per_atom_in_ranges_from_the_fermi_level": {"−1.5 to 0 eV": 0.53, "−0.3 to 0 eV": 0.57, "0 to 0.3 eV": 0.46, "0 to 1.5 eV": 0.51}, "shares_at_the_fermi_level_percent": {"La 5d": 42, "Rh 4d": 9, "La 4f": 6, "Ag 4d": 1, "Zn 3d": 1, "the rest": 41}, "states_at_the_fermi_level_per_eV_per_atom_of_its_element": {"La 5d": 0.84, "La 4f": 0.12, "Rh 4d": 0.38, "Ag 4d": 0.041, "Zn 3d": 0.009}}, "structure": {"cell": {"a": 7.185, "b": 4.481, "c": 9.965}, "sites": [["La", "2a", 0, 0, 0], ["La", "2b", 0.5, 0, 0.145], ["Rh", "2a", 0, 0, 0.2678], ["Ag", "2b", 0.5, 0, 0.8536], ["Zn", "4c", 0.1839, 0, 0.7066], ["Zn", "4c", 0.3033, 0, 0.4263]], "relaxed_in": "r²SCAN", "starting_structure": "a calculated one from the Open Quantum Materials Database"}, "ground_state": {"method": "r²SCAN", "program": "our DFT code", "energy_above_hull_meV_per_atom": 46, "magnetic_order": "none"}, "notes_on_the_results": {"notes": ["Within 1.5 eV of the Fermi level the density of states, per eV and atom and averaged over about 0.1 eV, is highest (0.74) at +1.05 eV. It stays above half of that from −1.43 to +1.28 eV. Within 1.5 eV of the Fermi level it is lowest (0.30) at +1.35 eV.", "The rest of the states lies in shells that aren't named, such as most elements' outer s, or in no orbital, as between the atoms. At the Fermi level it is so large that the named shells are a poor description. Most metals' empty p shells aren't projected on, so their neighbours' counts and shares take in part of that weight."]}, "run_times": {"this_property": ["Our DFT code, r²SCAN single point with density of states (8 atoms, 405 k-points, 2,304-point k-mesh for the density of states): 47 s on 16 vCPUs (AMD EPYC)."]}}